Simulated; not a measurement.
{"formula": "SrCaTi2O6", "space_group": "Cmcm", "property": "relaxed structure and formation energy", "method": {"name": "r²SCAN", "program": "dft", "known_error": "On oxides and halides in our tests, it missed measured formation enthalpies by 0.07 eV per atom and volumes by 1% on average. Its competing phases and elements may have used one too. Put on one zero, their energies agreed within 0.13 meV per atom in nine of ten, but about one magnetic run in fifty ended in another state."}, "notes": ["The hull is built from a list of measured and predicted phases of these elements, in the same method. Most of those were relaxed by a learned potential and then loosely by DFT, which in a few left the potential's cell as it was.", "In our tests the cohesive energies of 22 transition metals missed by 0.4 eV per atom on average, and a compound carries its elements' errors in proportion.", "A label such as O1 counts that element's sites, in the structure's order.", "The formation energy is relative to fcc Sr (ferromagnetic in r²SCAN, unlike the real metal; the moments lower that metal by about 8 meV per Sr atom), fcc Ca, ω-Ti (lower in r²SCAN than its usual form) and O₂ molecules.", "Our list of phases has no other structure of this formula, so none was compared.", "The relaxed crystal is itself among the listed phases, one from the Materials Project.", "The gap in r²SCAN is typically 20 to 30% too narrow, by our tests."], "structure": {"cell": {"a": 7.717, "b": 7.737, "c": 7.742}, "sites": [["Sr", "4c", 0, 0.0093, 0.25], ["Ca", "4c", 0, 0.5115, 0.25], ["Ti", "8d", 0.25, 0.25, 0], ["O", "8e", 0.2229, 0, 0], ["O", "8f", 0, 0.2815, 0.0389], ["O", "8g", 0.2105, 0.7424, 0.25]], "relaxed_in": "r²SCAN", "before_relaxation": {"source": "a calculated one from the Materials Project", "space_group": "Cmcm", "cell": {"a": 7.792, "b": 7.891, "c": 7.786}, "sites": [["Sr", "4c", 0, 0.0017, 0.25], ["Ca", "4c", 0, 0.5016, 0.25], ["Ti", "8d", 0.25, 0.25, 0], ["O", "8e", 0.2499, 0, 0], ["O", "8f", 0, 0.2553, 0.0417], ["O", "8g", 0.2084, 0.7447, 0.25]]}}, "values": {"formation_energy_eV_per_atom": -3.435, "energy_above_hull_meV_per_atom": 15, "cohesive_energy_eV_per_atom": 6.46, "band_gap_eV": 2.49, "gap_is_direct": false, "least_direct_gap_eV": 2.5, "density_g_per_cm3": 4.59, "volume_Å3_per_atom": 11.56, "magnetic_order": "none", "dimensions_of_bonding": 3, "is_polar": false, "nearest_neighbours_Å": {"Ti–O": 1.95, "Ca–O": 2.41, "Sr–O": 2.59}, "neighbours": {"Sr": "10 O at 2.59 to 2.87 Å [2 more O at 3.17 Å]", "Ca": "12 O (4 at 2.41 to 2.42 and 8 at 2.75 to 3.05 Å) [distorted CaO₁₂ cuboctahedron]", "Ti": "6 O (2 at 1.95, 2 at 1.96 and 2 at 1.97 Å) [TiO₆ octahedron]", "O1": "2 Ti at 1.95 Å (168° apart), 2 Sr at 2.59 Å and 2 Ca at 2.89 Å", "O2": "2 Ti at 1.97 Å (157° apart), 2 Ca at 2.42 and 2.75 Å and 1 Sr at 2.67 Å", "O3": "2 Ti at 1.96 Å (162° apart), 2 Ca at 2.41 and 3.05 Å and 2 Sr at 2.63 and 2.87 Å"}, "shortest_distances_of_other_pairs_Å": {"Ca–Ti": 3.3, "Sr–Ti": 3.31, "Sr–Ca": 3.85, "Ti–Ti": 3.86, "Sr–Sr": 3.87, "Ca–Ca": 3.87}, "lowest_mixture_of_other_formulas": [{"formula": "CaTiO3", "space_group": "Pnma", "share_of_atoms": 0.5, "formation_energy_eV_per_atom": -3.447, "structure_is_from": "the Materials Project"}, {"formula": "SrTiO3", "space_group": "I4/mcm", "share_of_atoms": 0.5, "formation_energy_eV_per_atom": -3.454, "structure_is_from": "the Materials Project"}], "energy_above_that_mixture_meV_per_atom": 15}, "notes_on_the_results": {"notes": ["DFT reaches this structure both by itself and after a learned potential has taken the relaxation's first steps. No distortion of lower symmetry was looked for, except any that an order of spins or orbitals brings, so the crystal may be unstable against one.", "Through its 10 O, Sr shares faces with 3 Ca and 4 Ti, edges with 2 Sr, 1 Ca and 4 Ti, and corners with 4 Sr and 6 Ca. Through its 12 O, Ca shares faces with 3 Sr, 2 Ca and 8 Ti, an edge with 1 Sr, and corners with 6 Sr and 4 Ca. Through its 6 O, Ti shares faces with 2 Sr and 4 Ca, edges with 2 Sr, and corners with 6 Ti (Ti–O–Ti 157 to 168°).", "No moments survive from a start with parallel spins.", "The band gap is indirect, from a point near k = (0.33, 0, 0) to Γ. At their nearest, the two edges' k-points lie 0.27 Å⁻¹ apart. The least direct gap lies at a point near k = (0.25, 0, 0). Here k is in the reciprocal axes of the conventional cell."]}, "run_times": {"relaxation_and_ground_state": ["The learned potential PET-MAD, first guess at the structure, which DFT may not use (20 atoms): 16 s on 4 vCPUs (AMD EPYC).", "r²SCAN single point, 2 runs (20 atoms, spin-polarised): 10 s (32 k-points) and 11 s (36 k-points) on 4 vCPUs.", "r²SCAN single point (20 atoms, 192 k-points): 27 s on 16 vCPUs (Intel Xeon).", "r²SCAN relaxation, 2 runs (20 atoms): 11 s (32 k-points, 6 steps) and 44 s (36 k-points, 5 steps) on 4 vCPUs (AMD EPYC).", "r²SCAN single point with band energies (20 atoms, 36 k-points, bands at 70 k-points): 10 s on 16 vCPUs (AMD EPYC).", "r²SCAN single point with band energies, 2 runs (20 atoms, 36 k-points): 14 s (bands at 29 k-points) and 14 s (bands at 8 k-points) on 4 vCPUs (AMD EPYC).", "Together these used 18 vCPU-minutes."]}}